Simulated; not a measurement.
{"formula": "TiTaFe2", "space_group": "P4/mmm", "property": "magnetic ground state among collinear orders", "method": {"name": "r²SCAN", "program": "dft", "known_error": "On metals of V to Ni other than oxides and halides in our tests, it told rightly whether a magnet has a net moment or is an antiferromagnet in 82 of 96, made strong magnets' net moments 14% too large on average, and gave moments to 13 of 22 that have no magnetic order. Its competing phases and elements may have used any of our builds. Put on one zero, their energies agreed within 0.13 meV per atom in nine of ten, but about one magnetic run in fifty ended in another state."}, "notes": ["The moments are spins alone, and a site's is that within a sphere whose radius is about 0.4 of its atom's shortest bond.", "The values with spin–orbit coupling rest on a further run, with no atom moved and the spins started along c. All the others leave it out.", "The polarisation is averaged over about 0.1 eV.", "Moments that are too large can reverse the polarisation's sign, as they do in iron.", "r²SCAN puts the magnetic metals Cr, Fe and Co too low in energy beside many of their compounds, so one that has been made can seem unstable, most of all where that element is among its competing phases.", "In our tests r²SCAN made most magnetic metals' net moments too large, a few by over half. A weak moment can be several times too large, and even a large one may not be real."], "caution": "Some of these results are doubtful; see the notes after them.", "structure": {"cell": {"a": 4.276, "c": 3.017}, "sites": [["Ti", "1a", 0, 0, 0], ["Ta", "1c", 0.5, 0.5, 0], ["Fe", "2e", 0, 0.5, 0.5]], "relaxed_in": "r²SCAN", "starting_structure": "a calculated one from the Alexandria database"}, "values": {"magnetic_order": "ferrimagnetic", "kind_of_order_is_decided_in_this_method": true, "net_moment_μB_per_formula_unit": 1.07, "magnetisation_T": 0.23, "site_moments_μB": {"Ti": -0.68, "Ta": -0.39, "Fe": 1.44}, "spin_polarisation_at_fermi_level_percent": 52, "with_spin_orbit": {"sizes_of_spin_moments_μB": {"Ti": 0.68, "Ta": 0.38, "Fe": 1.44}, "net_spin_moment_μB_per_formula_unit": 1.08}, "without_it_on_the_same_k_points": {"sizes_of_spin_moments_μB": {"Ti": 0.69, "Ta": 0.38, "Fe": 1.44}, "net_spin_moment_μB_per_formula_unit": 1.06}, "list_of_orders": [{"order": "the ground state's order (spins opposed in all of the Fe–Ti pairs at 2.62 Å and none of the Fe–Fe pairs at 3.02 Å)", "energy_meV_per_magnetic_atom": 0}, {"order": "spins opposed in 1/3 of the Fe–Fe pairs at 3.02 Å (no moment on Ti)", "energy_meV_per_magnetic_atom": 22}, {"order": "spins opposed in 3/4 of the Fe–Ti pairs at 2.62 Å and 1/3 of the Fe–Fe pairs at 3.02 Å (0.2 μB on Ti)", "energy_meV_per_magnetic_atom": 78}]}, "ground_state": {"method": "r²SCAN", "program": "dft", "energy_above_hull_meV_per_atom": 31}, "notes_on_the_results": {"notes": ["By their coarse meshes of k-points, the list's energies can be several meV off.", "This is the lowest state found from 16 collinear starts. The list's distances and energies, per Fe, are from rougher runs with fewer k-points, on the structure relaxed from parallel spins. Some spins of a parallel start turned over by themselves, so there is no relaxed parallel state to compare with. The list leaves out further states, from +82 up."]}}